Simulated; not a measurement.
{"formula": "Ba2HfVO6", "space_group": "I4/mmm", "property": "phonon spectrum", "method": {"name": "harmonic phonons by finite displacements in r²SCAN+U", "program": "The DFT code for the forces and phonopy 4.13 for the interpolation, with our own scripts for the force constants and sums", "known_error": "In our tests of r²SCAN on magnetic insulators, mostly with a U, the highest optical frequency at Γ, without any longitudinal shift, was typically 1% from the measured one and at worst 35% (17 crystals), and the entropy, which lacks the spins' part, up to 22% too low (4)."}, "notes": ["The force constants are from frozen waves at 5 distinct wavevectors, on a superlattice that is at least 11 Å across.", "Its magnetic state has less symmetry than its space group, as has any distortion that comes with it, which can split modes, and where it makes two kinds of one named point, the softer is listed.", "The LO–TO splitting is from Born charges and ε∞ found by perturbation theory with PBEsol+U, on the crystal as relaxed in PBEsol+U, with a U of 2.4 eV on V, so the longitudinal modes and the highest frequency are less sure than the rest.", "The sums over the modes are given whether or not the crystal survives to each temperature, and leave out anharmonicity, thermal expansion and the spins' part.", "An instability between the calculated wavevectors could be missed, as could a weak one to a uniform strain.", "The Debye temperature is that of a Debye spectrum with the same mean frequency, and can lie far from the usual one, which rests on the sound waves.", "The dispersion's lines are in the reciprocal axes of the conventional cell, and run from Γ up to the wave that doubles the primitive cell. A point with * is interpolated, which is least sure for the lowest branches, and can make a real mode imaginary. At ζ = 0 the longitudinal modes have their shift for that direction. The moments make some equivalent directions unlike. Each line is only one of those, and its indices don't say which.", "Wavevectors q are in the reciprocal axes of the conventional cell.", "The values leave out spin–orbit coupling.", "The remaining notes are on the crystal's structure and ground state.", "r²SCAN+U can choose the wrong magnetic order, or give one to a crystal that really has none.", "A U can give moments to a compound with one d electron that really has none, as it does the metal SrVO₃, and VO₂, whose ions really pair."], "caution": "The crystal's structure or ground state is in some doubt; see the notes after the results.", "structure": {"cell": {"a": 5.791, "c": 7.991}, "sites": [["Ba", "4d", 0, 0.5, 0.25], ["Hf", "2a", 0, 0, 0], ["V", "2b", 0, 0, 0.5], ["O", "4e", 0, 0, 0.2649], ["O", "8h", 0.2538, 0.2538, 0]], "relaxed_in": "r²SCAN+U (U = 1 eV on V)", "starting_structure": "a calculated one from the Alexandria database"}, "values": {"has_imaginary_modes": false, "highest_frequency_cm-1": 784, "optical_frequencies_at_gamma_cm-1": [123, 125, 125, 127, 143, 143, 145, 154, 154, 164, 193, 193, 269, 276, 276, 320, 320, 365, 394, 397, 399, 478, 490, 490, 493, 513, 782], "frequencies_at_zone_boundary_cm-1": {"q = (1/2, 0, 1/2)": [89, 91, 102, 102, 106, 108, 164, 166, 179, 205, 210, 218, 225, 237, 255, 265, 313, 331, 348, 354, 355, 379, 423, 467, 469, 481, 507, 514, 729, 743], "q = (1/2, 1/2, 0)": [92, 92, 99, 103, 104, 111, 132, 137, 150, 177, 194, 214, 221, 244, 262, 297, 307, 308, 325, 325, 386, 410, 416, 436, 467, 476, 488, 496, 680, 760], "q = (0, 0, 1)": [95, 95, 97, 98, 104, 104, 125, 125, 151, 190, 243, 243, 255, 298, 298, 298, 298, 308, 332, 333, 358, 358, 418, 446, 467, 467, 508, 531, 716, 737]}, "dispersion_cm-1": {"(ζ, 0, 0)": {"ζ = 0": [0, 0, 0, 123, 125, 125, 127, 143, 144, 145, 153, 154, 164, 193, 269, 275, 276, 294, 320, 365, 394, 397, 399, 449, 478, 490, 493, 513, 632, 782], "ζ = 1/2*": [72, 74, 104, 107, 115, 115, 121, 159, 164, 199, 209, 213, 225, 242, 250, 273, 299, 330, 333, 339, 370, 377, 444, 449, 460, 474, 486, 502, 677, 753], "ζ = 1": [95, 95, 97, 98, 104, 104, 125, 125, 151, 190, 243, 243, 255, 298, 298, 298, 298, 308, 332, 333, 358, 358, 418, 446, 467, 467, 508, 531, 716, 737]}, "(ζ, ζ, 0)": {"ζ = 0": [0, 0, 0, 123, 125, 125, 127, 143, 144, 145, 153, 154, 164, 193, 269, 275, 276, 294, 320, 365, 394, 397, 399, 449, 478, 490, 493, 513, 632, 782], "ζ = 1/4*": [60, 69, 104, 114, 115, 115, 122, 141, 159, 166, 180, 185, 204, 218, 235, 286, 291, 299, 318, 344, 393, 409, 416, 443, 481, 482, 483, 494, 663, 771], "ζ = 1/2": [92, 92, 99, 103, 104, 111, 132, 137, 150, 177, 194, 214, 221, 244, 262, 297, 307, 308, 325, 328, 385, 410, 417, 435, 467, 476, 488, 496, 680, 760]}, "(0, 0, ζ)": {"ζ = 0": [0, 0, 0, 125, 125, 127, 132, 143, 143, 153, 154, 164, 193, 193, 269, 276, 276, 316, 320, 320, 394, 397, 399, 443, 478, 490, 490, 513, 696, 782], "ζ = 1/2*": [78, 78, 111, 111, 113, 118, 144, 144, 161, 177, 208, 208, 247, 247, 266, 288, 293, 294, 324, 324, 389, 390, 421, 456, 480, 492, 492, 540, 729, 775], "ζ = 1": [95, 95, 97, 98, 104, 104, 125, 125, 151, 190, 243, 243, 255, 298, 298, 298, 298, 308, 332, 333, 358, 358, 418, 446, 467, 467, 508, 531, 716, 737]}}, "density_of_states": {"bin_width_cm-1": 40, "percent_of_modes": [0, 2, 17, 7, 7, 11, 7, 8, 8, 6, 4, 8, 8, 1, 0, 0, 1, 2, 3, 1]}, "mean_frequency_cm-1": 301, "mean_frequency_by_element_cm-1": {"Ba": 116, "Hf": 159, "V": 299, "O": 386}, "debye_temperature_of_the_mean_frequency_K": 577, "widest_gap_cm-1": 91, "branch_groups": [{"branches": 28, "range_cm-1": [0, 541], "kinetic_energy_percent": {"O": 57, "Ba": 21, "Hf": 11, "V": 11}}, {"branches": 2, "range_cm-1": [632, 784], "kinetic_energy_percent": {"O": 96}}], "zero_point_energy_meV_per_atom": 55.9, "vibrational_free_energy_meV_per_atom": {"50 K": 56, "100 K": 54, "200 K": 43, "298 K": 23, "600 K": -75, "1000 K": -261}, "vibrational_entropy_J_per_K_mol_atoms": {"50 K": 1.5, "100 K": 6.0, "200 K": 15.3, "298 K": 22.8, "600 K": 38.4, "1000 K": 50.7}, "isochoric_heat_capacity_J_per_K_mol_atoms": {"50 K": 3.7, "100 K": 9.6, "200 K": 17.1, "298 K": 20.5, "600 K": 23.6, "1000 K": 24.4}, "isochoric_specific_heat_at_298_K_J_per_g_K": 0.341, "mean_on_site_force_constant_N_per_m": {"Ba": 124, "Hf": 341, "V": 309, "O": 164}, "rms_displacement_along_one_axis_at_298_K_Å": {"Ba": 0.071, "Hf": 0.055, "V": 0.059, "O": 0.078}, "rms_displacement_along_one_axis_at_0_K_Å": {"Ba": 0.034, "Hf": 0.027, "V": 0.037, "O": 0.057}, "rms_displacement_by_axis_at_298_K_Å": {"Ba": {"c": 0.072, "perpendicular to c": 0.071}, "Hf": {"c": 0.058, "perpendicular to c": 0.053}, "V": {"c": 0.057, "perpendicular to c": 0.06}, "O": {"c": 0.078, "perpendicular to c": 0.078}}}, "ground_state": {"method": "r²SCAN+U", "program": "dft", "energy_above_hull_meV_per_atom": 45, "magnetic_order": "antiferromagnetic"}, "notes_on_the_results": {"notes": ["The optical frequencies at Γ are without the shift of the longitudinal modes, which takes none above the highest.", "The zone's boundary is listed only where a wave doubles the cell. The softest mode there has 69% of its kinetic energy on Ba and 27% on Hf, and moves the atoms mostly perpendicular to c. Ba moves furthest.", "The forces are those of its calculated antiferromagnetic order at 0 K.", "The remaining notes are on the crystal's structure and ground state.", "The lowest calculated mixture of competing phases rests on the fitted energy of V, with which that metal's compounds are usually off by 0.1 eV for each of its atoms, and seldom by over 0.3. Alloys and other metal-rich compounds of V are left out in r²SCAN+U, and one of them might lower the mixture."]}, "run_times": {"this_property": ["r²SCAN+U single point, 46 runs (spin-polarised): from 20 s (20 atoms, 256 k-points) to 8.3 min (40 atoms, 128 k-points) on 16 vCPUs, summing to 3.2 h.", "PBEsol+U single point, 4 runs (20 atoms, 32 k-points, spin-polarised): from 6 s (light settings) to 17 s on 4 vCPUs, summing to 43 s.", "PBEsol+U single point (20 atoms, 256 k-points, spin-polarised): 10 s on 16 vCPUs (AMD EPYC).", "PBEsol+U search for the lowest filling of the orbitals, 2 runs (20 atoms, spin-polarised, light settings): 4 s (16 k-points) and 37 s (8 k-points) on 4 vCPUs.", "PBEsol+U relaxation, 2 runs (20 atoms, spin-polarised): 23 s (150 k-points, 2 steps) and 38 s (72 k-points, 8 steps) on 16 vCPUs (Intel Xeon).", "PBEsol+U single point with band energies, 3 runs (20 atoms, 150 k-points, spin-polarised): from 14 s (bands at 7 k-points) to 42 s (bands at 110 k-points) on 16 vCPUs (Intel Xeon), summing to 84 s.", "PBEsol+U DFPT permittivity and Born charges with their ground state (20 atoms, 150 k-points, further k-points of its own for the field's response, spin-polarised): 3.5 min on 16 vCPUs (Intel Xeon).", "phonopy, phonon spectrum and thermal properties from given force constants (10 atoms): 4 s on 4 vCPUs (Intel Xeon).", "phonopy, phonon density of states from given force constants (10 atoms): 2 s on 4 vCPUs (Intel Xeon).", "phonopy, phonon dispersion from given force constants (10 atoms): 2 s on 4 vCPUs (Intel Xeon).", "Together these used 52 vCPU-hours."]}}